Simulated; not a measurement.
{"material": "amorphous Sb₂₇Se₇₃", "nominal_atomic_percent": {"Sb": 27.0, "Se": 73.0}, "how_its_cells_were_made": "A learned potential (a NEP) cooled 6 melts of about 100 atoms (starting temperature 1200 K) at 0.7 K/ps, under 0.3 GPa, and another, PET-MAD, annealed them. VASP, in r²SCAN+rVV10 without spin, then relaxed each glass's atoms and volume at 0 K. The melts were cooled under a load, which was chosen to bring six trial glasses near their measured densities. So fast a quench leaves more disorder than a real glass has, and the composition may really crystallise or unmix.", "cell": "Number 5 of 6. One cell's values scatter about the glass's.", "atoms_in_the_cell": {"Sb": 26, "Se": 71}, "structure": {"method": "A learned potential's quench, last relaxed in r²SCAN+rVV10 by our DFT code.", "cubic_cell_side_angstrom": 14.35, "positions_angstrom": {"Sb": [[10.27, 13.03, 10.4], [14.12, 0.58, 11.16], [11.66, 4.95, 6.56], [2.17, 11.77, 12.37], [1.12, 6.73, 4.8], [1.65, 12.62, 8.4], [13.51, 2.39, 3.64], [8.87, 9.85, 1.44], [0.06, 7.63, 13.65], [3.97, 9.73, 9.55], [13.68, 1.42, 7.38], [7.33, 13.36, 8.21], [7.36, 1.84, 1.99], [12.13, 10.03, 3.72], [3.36, 1.62, 12.92], [0.93, 13.57, 4.34], [11.05, 12.8, 0.69], [2.93, 2.76, 8.92], [11.72, 7.35, 10.76], [11.91, 6.39, 2.44], [4.22, 8.33, 13.17], [0.55, 14.14, 0.47], [4.27, 6.25, 7.54], [8.31, 3.47, 5.02], [3.21, 9.94, 5.6], [10.56, 3.1, 10.05]], "Se": [[10.13, 8.29, 6.84], [8.15, 2.3, 9.52], [4.27, 11.88, 8.08], [9.4, 2.16, 0.46], [12.47, 11.16, 6.74], [14.33, 2.82, 9.58], [1.54, 1.46, 2.99], [3.61, 12.75, 4.16], [10.89, 3.89, 4.3], [11.09, 1.0, 11.48], [5.4, 3.48, 7.85], [1.22, 6.1, 11.87], [13.01, 10.22, 8.8], [4.52, 5.86, 4.96], [2.32, 8.32, 7.41], [2.08, 5.1, 8.2], [1.84, 0.48, 6.73], [0.24, 12.21, 2.13], [4.56, 2.93, 0.47], [12.05, 8.84, 1.45], [1.92, 9.45, 14.06], [3.91, 13.08, 0.55], [9.93, 13.57, 7.89], [12.35, 4.61, 13.19], [2.34, 14.09, 10.53], [8.99, 14.2, 14.3], [13.2, 7.83, 8.68], [7.44, 1.98, 11.74], [3.17, 7.14, 11.02], [8.04, 4.19, 12.45], [10.81, 2.58, 7.49], [7.32, 4.33, 2.78], [9.61, 11.12, 13.62], [8.38, 8.81, 11.82], [12.79, 0.09, 4.66], [9.24, 6.18, 7.05], [4.08, 3.4, 11.2], [5.02, 10.49, 11.96], [4.37, 14.27, 2.65], [13.99, 12.41, 12.94], [12.83, 9.14, 12.25], [7.5, 7.9, 0.2], [14.31, 3.55, 5.86], [7.64, 13.07, 10.77], [13.26, 13.43, 9.29], [10.6, 5.61, 0.08], [9.89, 9.08, 10.06], [8.49, 1.01, 4.22], [0.9, 5.31, 2.54], [9.58, 8.91, 4.48], [6.6, 9.21, 7.53], [2.98, 6.16, 1.62], [9.44, 6.86, 3.42], [6.05, 7.84, 2.07], [5.66, 8.97, 5.38], [10.27, 12.06, 3.02], [12.63, 1.15, 0.55], [12.97, 7.48, 4.93], [1.5, 10.34, 10.34], [3.59, 3.72, 4.68], [3.28, 4.84, 14.11], [6.87, 11.36, 2.2], [0.32, 11.19, 5.72], [2.19, 8.7, 3.52], [5.03, 9.94, 1.76], [7.55, 5.39, 10.4], [13.72, 3.32, 0.23], [5.22, 14.11, 13.25], [6.61, 7.45, 10.92], [8.16, 10.99, 7.42], [5.27, 2.44, 5.73]]}}, "density": {"method": "The volume that VASP's r²SCAN+rVV10 gave after the learned potential's quench.", "known_error": "It was about 4% under the measured density in 32 chalcogenide glasses and films.", "g_per_cm3": 4.93}, "thermal_conductivity": {"method": "Calculated by the harmonic theory of Allen and Feldman, in r²SCAN+rVV10 without spin, by our plane-wave PAW DFT code. That relaxed the cell's atoms again at its volume, to 0.003 eV/Å, and found its force constants by perturbation theory, at 300 eV and Γ. They were interpolated to 4×4×4 wavevectors. The long-ranged forces of the Born charges are left out in this cell, where the filled and empty levels at that k-point, which may be a defect's, lie within 0.5 eV, and the levels there are smeared by 0.05 eV. A mode's diffusivity sums its couplings to the others by the heat flux, and we gave that sum's delta function a Gaussian's standard deviation of 0.35 meV, which is four spacings of the lower half of the modes. The modes have Bose–Einstein statistics, and the structure is frozen at every temperature. Anharmonicity, the long free paths of sound waves, any electrons' heat and a film's interfaces are left out.", "known_error": "It usually reads low, and it failed its check on changes. For about 35 chalcogenide glasses and films at room temperature, it gave a median of about 0.75 of the measured value, and 0.6 to 1.15 for eight in ten. Most bulk selenides read about 0.7, as did Ge₂Sb₂Te₅, the best-measured film, while one laboratory's films and two Te-rich glasses mostly read high. It followed the changes among bulk Ge–Ga–Se glasses, but among like tellurides it did worse than assuming none. Other temperatures are unchecked, and many such glasses soften or crystallise below 600 K.", "at_300_k_w_per_m_k": 0.144, "along_x_y_and_z_at_300_k_w_per_m_k": [0.128, 0.152, 0.153], "by_temperature_w_per_m_k": {"100 K": 0.133, "150 K": 0.139, "200 K": 0.142, "250 K": 0.144, "300 K": 0.144, "400 K": 0.145, "500 K": 0.145, "600 K": 0.146}}, "run_times": ["r²SCAN+rVV10 relaxation, perturbation theory and Allen–Feldman sums in our DFT code (97 atoms): 1,220 s on 16 vCPUs (AMD EPYC)."]}